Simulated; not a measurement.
{"formula": "BaPbOsO6", "space_group": "P312", "property": "band gap", "method": {"name": "HSE06, without phonons or spin–orbit coupling, but for the values that name the coupling", "program": "dft", "known_error": "In our tests on 13 compounds of Ru, Rh or Os without moments, to which it gave under 2.3 eV, HSE06's gap was always wider than the measured one, by 0.35 eV on average."}, "notes": ["HSE06's band edges were sought on its k-mesh, at points where the ground state's bands lie at or near their edges, and where its own levels pointed to a narrower gap. So a place that symmetry doesn't fix is usually taken from those bands, and is only rough.", "The change that spin–orbit coupling makes to the gap is from HSE06 made self-consistent with it.", "Coordinates of k are in the reciprocal axes of the conventional cell."], "values": {"band_gap_eV": 1.17, "gap_type": "indirect", "valence_top_at": "near k = (0.32, 0.32, 0.06)", "conduction_bottom_at": "near k = (0, 0, 0.33)", "least_direct_gap_eV": 1.36, "least_direct_gap_at": "near k = (0.35, −0.18, 0.02)", "band_gap_with_spin_orbit_eV": 0.94, "least_direct_gap_with_spin_orbit_eV": 1.02}, "structure": {"cell": {"a": 5.695, "c": 5.438}, "sites": [["Ba", "1a", 0, 0, 0], ["Pb", "1d", "1/3", "2/3", 0.5], ["Os", "1f", "2/3", "1/3", 0.5], ["O", "6l", 0.4, 0.0603, 0.6963]], "relaxed_in": "r²SCAN", "starting_structure": "a calculated one from the Alexandria database"}, "ground_state": {"method": "r²SCAN", "program": "dft", "energy_above_hull_meV_per_atom": 38, "band_gap_eV": 0.79, "band_gap_with_spin_orbit_eV": 0.61, "magnetic_order": "none"}, "notes_on_the_results": {"notes": ["The coupling changes the ground state's gap by at most a third, and on average narrows its direct gaps by under a third of the least one, so the bands are taken not to be inverted by it."]}, "run_times": {"this_property": ["HSE06 single point with band energies (9 atoms, 5×5×5 k-mesh, bands at 9 k-points): 33 s on 16 vCPUs (Intel Xeon).", "HSE06 single point (9 atoms, 5×5×5 k-mesh): 21 s on 16 vCPUs (Intel Xeon).", "HSE06+SOC single point with band energies (9 atoms, 5×5×5 k-mesh, bands at 5 k-points): 4.9 min on 16 vCPUs (Intel Xeon).", "Together these used 93 vCPU-minutes."]}}